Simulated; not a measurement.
{"formula": "Ag4Zn5", "space_group": "I4/mmm", "property": "electron–phonon coupling and superconductivity", "method": {"name": "Harmonic phonons and their coupling to the electrons by linear response in r²SCAN, without spin–orbit coupling, and then the isotropic Eliashberg equations, with an assumed μ* of 0.13, the conventional value (arXiv:cond-mat/9604124), which we take at the phonons' root mean square energy", "program": "dft", "known_error": "In our tests on 39 superconductors it gave 0.3 to 5.5 times the measured transition temperature, and typically 1.3 times, on 20 its λ was typically 1.5 times the value inferred from experiment, and a few metals that hardly superconduct, or don't, got transitions of up to 12 K."}, "notes": ["The mesh of phonons stands for a supercell 12 Å wide. The electrons' smearing of 0.4 eV, with which the phonons were calculated, can hide a weak charge-density wave. For the sums over the Fermi surface, the phonons and their coupling were interpolated onto a much denser mesh.", "A transition temperature of zero means that none was found down to 0.1 K.", "Our own script gets the gap at 0 K, which is Δ and not 2Δ, from the isotropic transition by Mitrović's fit, the coherence length from that gap, and the penetration depth from λ and the plasma energy, as means over directions for a crystal without defects."], "caution": "Some of these results are doubtful; see the notes after them.", "structure": {"cell": {"a": 8.286, "c": 4.043}, "sites": [["Ag", "8i", 0.3218, 0, 0], ["Zn", "2a", 0, 0, 0], ["Zn", "8h", 0.3362, 0.3362, 0]], "relaxed_in": "r²SCAN", "starting_structure": "a calculated one from the Alexandria database"}, "values": {"electron_phonon_coupling_lambda": 0.4, "lambda_by_the_element_that_moves": {"Ag": 0.2, "Zn": 0.2}, "three_lowest_branches_share_of_lambda_percent": 29, "most_strongly_coupled_share_of_the_zone_that_gives_half_of_lambda_percent": 45, "superconducting_temperature_K": 0.19, "superconducting_temperature_at_other_mu_star_K": {"0.10": 0.45, "0.16": 0}, "superconducting_temperature_anisotropic_K": 0.22, "superconducting_temperature_by_mcmillans_formula_K": 0.23, "superconducting_temperature_by_allen_and_dynes_formula_K": 0.23, "superconducting_gap_meV": 0.029, "london_penetration_depth_nm": 26, "coherence_length_nm": 7200, "sommerfeld_coefficient_with_phonon_enhancement_mJ_per_K2_per_mol_of_formula_units": 7.4, "states_of_both_spins_at_fermi_level_per_eV_per_atom": 0.25, "plasma_energy_eV": 9.0, "root_mean_square_fermi_speed_1e6_m_per_s": 1.38, "coupling_weighted_logarithmic_mean_phonon_energy_meV": 10, "coupling_weighted_root_mean_square_phonon_energy_meV": 13, "lambda_times_mean_square_phonon_energy_meV2": 65, "phonon_energy_below_which_half_of_lambda_lies_meV": 11, "highest_phonon_energy_meV": 24}, "ground_state": {"method": "r²SCAN", "program": "dft", "energy_above_hull_meV_per_atom": 26, "magnetic_order": "none"}, "notes_on_the_results": {"notes": ["The anisotropic transition temperature is from equations that let the gap vary over the Fermi surface, and follow the density of states away from the Fermi level. At a quarter of that temperature, the middle 90% of the states at the Fermi level have gaps of 0.023 to 0.049 meV, a spread of 83% of their mean. With a transition under 1 K, that spread is unsure, and isn't among the values.", "With an eighth of the points on the mesh for the Fermi surface, λ comes out within 1%, and the transition within 0.1 K. The full mesh's density of states is within 3% of the converged one. The phonons' own mesh wasn't refined. The phonons were calculated directly at none of the wavevectors that would double the primitive cell, so an instability there could be missed."]}, "run_times": {"this_property": ["r²SCAN single point, 2 runs (9 atoms): 8 s (81 k-points) and 21 s (648 k-points) on 4 vCPUs (Intel Xeon).", "r²SCAN relaxation (9 atoms, 320 k-points, 5 steps): 16 s on 4 vCPUs (Intel Xeon).", "r²SCAN DFPT electron–phonon coupling with its ground state, Boltzmann resistivity and Eliashberg equations (9 atoms, 9×9×9 k-mesh, 3×3×3 q-mesh, 20×20×20 fine k- and q-mesh): 2.1 h on 60 vCPUs (Intel Xeon).", "Together these used 127 vCPU-hours."]}}